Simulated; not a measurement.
{"formula": "BiTaO4", "space_group": "Pnc2", "property": "surface energy and band edges", "of": {"face": "(1 0 1)", "terminations": ["O, with O at 0.57 Å, Bi (out of BiO) at 0.97 Å and O at 1.12 Å beneath it as cut", "O (out of BiO), with Ta at 1.55 Å beneath it as cut"]}, "method": {"name": "r²SCAN on a slab", "program": "dft"}, "notes": ["The cut isn't flat, but goes round some atoms.", "The cut breaks 14.4 Bi–O (2.23 to 2.45 Å) and 4.8 Ta–O (2.30 Å) bonds per nm², for the two new faces together.", "The slab's two sides differ, so its energy and stress are their means, and any pair of numbers is in the order of the terminations.", "The slab is bare and stoichiometric. A learned potential (PET-OMat) chose its cut.", "The values leave out spin–orbit coupling.", "The remaining notes are on the crystal's structure and ground state.", "With spin–orbit coupling a gap in r²SCAN is usually too narrow, so it needn't be nearer the real one than the gap without."], "caution": "Some of these results are doubtful; see the notes after them.", "values": {"mean_surface_energy_J_per_m2": null, "ionisation_energy_eV": null, "electron_affinity_eV": null}, "structure": {"cell": {"a": 5.431, "b": 5.301, "c": 5.718}, "sites": [["Bi", "2a", 0, 0, 0], ["Ta", "2b", 0.5, 0, 0.3983], ["O", "4c", 0.2023, 0.1644, 0.3031], ["O", "4c", 0.3573, 0.742, 0.1037]], "relaxed_in": "r²SCAN", "starting_structure": "a calculated one from the Alexandria database", "slab": {"atoms": 60, "thickness_A": 19.7, "surface_cell": {"a": 5.3, "b": 7.89, "gamma": 90.0}}}, "ground_state": {"method": "r²SCAN", "program": "dft", "energy_above_hull_meV_per_atom": 61, "magnetic_order": "none"}, "notes_on_the_results": {"notes": ["As cut, the slab has an electric field inside, from a polar cut or from charge that passes between its sides, and it wasn't relaxed. Another termination of this face needn't have one. Such a field tilts a slab's levels, and makes its energy depend on its thickness. So its figures are unreliable, and none is given as a value.", "The remaining notes are on the crystal's structure and ground state.", "The crystal lies 61 meV per atom above another structure of this formula, a measured one (COD 1532721) in space group Pnna.", "Without spin–orbit coupling, a wide gap in r²SCAN of an oxide of Bi is typically within about 10% of the measured edge of absorption."], "on_the_method": {"known_error": "None applies, since it gives no value."}}, "run_times": {"this_property": ["The learned potential PET-OMat, first guess at the structure, which DFT may not use (12 atoms): 8 s on 4 vCPUs (AMD EPYC).", "The learned potential PET-OMat, screening and relaxations of candidate slabs, 4 runs (at most 128 atoms): from 53 s (1 face) to 10 min (13 faces) on 16 vCPUs, summing to 15 min.", "r²SCAN single point, 7 runs: from 15 s (36 atoms, 16 k-points, cell with vacuum) to 2.7 min (60 atoms, 77 k-points, cell with vacuum) on 16 vCPUs (AMD EPYC), summing to 5.3 min.", "r²SCAN single point, 8 runs: from 9 s (12 atoms, 80 k-points) to 26 s (24 atoms, 16 k-points, cell with vacuum) on 4 vCPUs (AMD EPYC), summing to 1.9 min.", "r²SCAN relaxation in a fixed cell, 4 runs (cell with vacuum): from 15 s (24 atoms, 9 k-points, 8 steps) to 28 s (36 atoms, 12 k-points, 9 steps) on 16 vCPUs (AMD EPYC), summing to 88 s.", "r²SCAN single point with band energies, 2 runs (36 atoms, 16 k-points, bands at 38 k-points, cell with vacuum): 44 to 46 s each on 16 vCPUs (AMD EPYC).", "r²SCAN single point with band energies, 2 runs (12 atoms, bands at 1 k-point): 8 s (36 k-points) and 8 s (54 k-points) on 4 vCPUs (AMD EPYC).", "HSE06 single point with band energies (12 atoms, 36 k-points, bands at 6 k-points): 19 s on 16 vCPUs (AMD EPYC).", "HSE06 single point, 2 runs (24 atoms, 9 k-points, cell with vacuum): 24 to 25 s each on 16 vCPUs (AMD EPYC).", "Together these used 6.6 vCPU-hours.", "These runs were for 5 cuts of its faces together."]}}